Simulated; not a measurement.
{"formula": "YCu8Al4", "space_group": "I4/mmm", "property": "electric field gradients and quadrupole couplings", "method": {"name": "r²SCAN", "program": "dft", "known_error": "In our tests on 74 crystals, 83 quadrupole couplings of various elements lay typically 10% from the measured ones, and within 25% four times in five, though small ones can be far off."}, "notes": ["The gradients are for atoms at rest. Vzz is the tensor's principal value of largest size. A coupling is the size of eQVzz/h, for the isotope's tabulated quadrupole moment Q (Stone, IAEA, INDC(NDS)-0833, 2021). A site's number counts its element's sites in the structure's order."], "caution": "Some of these results are doubtful; see the notes after them.", "structure": {"cell": {"a": 8.467, "c": 5.048}, "sites": [["Y", "2a", 0, 0, 0], ["Cu", "8i", 0.3526, 0, 0], ["Cu", "8j", 0.2808, 0.5, 0], ["Al", "8f", 0.25, 0.25, 0.25]], "relaxed_in": "r²SCAN", "starting_structure": "a calculated one from the Alexandria database"}, "values": {"sites": {"Y": {"Vzz_1e21_V_per_m2": 2.25, "asymmetry": 0.0}, "Cu1": {"Vzz_1e21_V_per_m2": 0.98, "asymmetry": 0.39, "Vzz_axis": "along c", "isotope": "63Cu", "quadrupole_coupling_size_MHz": 5.2, "highest_NQR_line_MHz": 2.66}, "Cu2": {"Vzz_1e21_V_per_m2": 1.1, "asymmetry": 0.03, "Vzz_axis": "along c", "isotope": "63Cu", "quadrupole_coupling_size_MHz": 5.84, "highest_NQR_line_MHz": 2.92}, "Al": {"Vzz_1e21_V_per_m2": -1.05, "asymmetry": 0.34, "isotope": "27Al", "quadrupole_coupling_size_MHz": 3.72, "highest_NQR_line_MHz": 1.09}}}, "ground_state": {"method": "r²SCAN", "program": "dft", "energy_above_hull_meV_per_atom": 72, "magnetic_order": "none"}, "notes_on_the_results": {"notes": ["At Cu1, a coarser mesh of k-points changes the gradient by 13%.", "At Cu2, a coarser mesh of k-points changes the gradient by 14%.", "By Löwdin's projections, Cu1's d orbitals hold 9.75 electrons, and dxy + dx²−y² − (dxz + dyz)/2 − dz² is 0.00, with z along the axis of Vzz; Cu2's d orbitals hold 9.73 electrons, and dxy + dx²−y² − (dxz + dyz)/2 − dz² is +0.01, with z along the axis of Vzz. These counts move charge from anions to cations, so they compare only between sites with like neighbours, and to about 0.03 electron. A positive imbalance makes Vzz more positive, but uneven p orbitals, which aren't counted, often outweigh it.", "At Y and Al, a coarser mesh of k-points may change the gradient by up to a quarter, or by 0.04 × 10²¹ V/m² where it is small."]}, "run_times": {"this_property": ["r²SCAN single point with electric field gradients (13 atoms, 1,215 k-points): 21 s on 16 vCPUs (Intel Xeon).", "r²SCAN single point with electric field gradients (13 atoms, 500 k-points): 21 s on 4 vCPUs (Intel Xeon).", "r²SCAN single point (13 atoms, 500 k-points): 44 s on 4 vCPUs (Intel Xeon).", "Together these used 9.9 vCPU-minutes."]}}